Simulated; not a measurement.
{"formula": "Mg2Al2S5", "space_group": "P-3m1", "property": "one free layer's structure and bands, and the energy to peel it off the crystal", "method": {"name": "r²SCAN+rVV10, with HSE06 for the gap that is marked so", "program": "dft", "known_error": "In our tests its exfoliation energies lay within the wide scatter of measurements for three crystals and 35% under the one measurement for a fourth, the gaps of 11 monolayers were on average a fifth narrower than tunnelling spectra give on a substrate (which itself narrows them), and the ionisation energies of three dichalcogenides were within 0.15 eV of the usual values on a substrate, so that with the narrow gaps their affinities came out 0.4 to 0.6 eV too large, while wide-gap BN's ionisation energy was 1.5 eV too small. Those tests were all without HSE06."}, "notes": ["The layer's values leave out spin–orbit coupling.", "The shortest contact between the crystal's layers is S–S.", "The layer was relaxed with about 14 Å of vacuum between its images, keeping its symmetry, and wasn't tested for distortions or unstable vibrations. Its cell is converged to about 0.3% by its stress, with any steps made between relaxations in fixed cells.", "The space group and the ground state are the bulk crystal's, as are the sizes of the errors in the later notes, though their warnings about the method hold for the layer too.", "The remaining notes are on the crystal's structure and ground state.", "The gap in r²SCAN+rVV10 is typically 20 to 30% too narrow, by our tests."], "caution": "Some of these results are doubtful; see the notes after them.", "values": {"exfoliation_energy_meV_per_Å2": 15.3, "exfoliation_energy_meV_per_atom": 20, "layer_band_gap_eV": 2.51, "layer_gap_is_direct": false, "layer_least_direct_gap_eV": 2.87, "layer_valence_top_at": "Γ", "layer_conduction_bottom_at": "M", "layer_band_gap_hse06_eV": 3.01, "layer_ionisation_energy_eV": 5.57, "layer_electron_affinity_eV": 3.06, "layer_magnetic_order": "none", "layer_thickness_between_outermost_nuclei_Å": 11.97, "layer_strain_when_freed_percent": 0.0, "layer_spacing_in_the_crystal_Å": 15.21, "shortest_contact_between_layers_Å": 3.88}, "structure": {"free_layer": {"layer_group_in_its_standard_setting": "p-3m1", "cell": {"a": 3.683, "b": 3.683, "gamma": 120.0}, "columns": ["element", "x", "y", "height_Å"], "atoms": [["Mg", 0.3333, 0.6667, -1.507], ["Mg", 0.6667, 0.3333, 1.507], ["Al", 0.6667, 0.3333, -5.029], ["Al", 0.3333, 0.6667, 5.029], ["S", 0.3333, 0.6667, -5.985], ["S", 0.6667, 0.3333, -2.874], ["S", 0.0, 0.0, 0.0], ["S", 0.3333, 0.6667, 2.874], ["S", 0.6667, 0.3333, 5.985]], "relaxed_in": "r²SCAN+rVV10"}, "bulk_crystal": {"cell": {"a": 3.683, "c": 15.205}, "sites": [["Mg", "2d", "1/3", "2/3", 0.0992], ["Al", "2d", "1/3", "2/3", 0.6692], ["S", "1a", 0, 0, 0], ["S", "2d", "1/3", "2/3", 0.3934], ["S", "2d", "1/3", "2/3", 0.811]], "relaxed_in": "r²SCAN+rVV10", "starting_structure": "a calculated one, made by putting other elements into a structure from the Materials Project or the Crystallography Open Database and relaxing it with the learned potential PET-OMat"}}, "ground_state": {"method": "r²SCAN+rVV10", "program": "dft", "energy_above_hull_meV_per_atom": 29, "magnetic_order": "none"}, "notes_on_the_results": {"notes": ["Where the edges lie is less sure than the gap, since other valleys may come close.", "In HSE06, by the DFT code, at the same positions and without spin–orbit coupling, the layer's gap is 3.01 eV, indirect by 0.25 eV. The crystal's gap in HSE06 is 2.93 eV."]}, "run_times": {"this_property": ["r²SCAN+rVV10 single point, 6 runs (9 atoms): from 5 s (36 k-points, cell with vacuum) to 10 s (72 k-points) on 4 vCPUs (AMD EPYC), summing to 42 s.", "r²SCAN+rVV10 relaxation in a fixed cell, 2 runs (9 atoms, 36 k-points, cell with vacuum): 6 s (3 steps) and 9 s (5 steps) on 4 vCPUs (AMD EPYC).", "r²SCAN+rVV10 single point with band energies, 3 runs (9 atoms, 36 k-points, cell with vacuum): from 6 s (bands at 11 k-points) to 12 s (bands at 37 k-points) on 4 vCPUs (AMD EPYC), summing to 27 s.", "HSE06 single point with band energies, 2 runs (9 atoms): 12 s (72 k-points, bands at 1 k-point) and 15 s (36 k-points, bands at 3 k-points, cell with vacuum) on 16 vCPUs (AMD EPYC).", "Together these used 13 vCPU-minutes."]}}